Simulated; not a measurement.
{"formula": "Sc2O3", "space_group": "Ia-3", "property": "point defect", "of": {"defect": "F on O's site"}, "method": {"name": "r²SCAN supercell at one k-point, searched from several starting structures in PBEsol, corrected for its size, and set against HSE06's band edges, with the energies of the states that are stable or nearly so from a larger supercell of 160 atoms", "program": "VASP 6.6.1, with our DFT code for the band edges and the permittivity, and pydefect 0.10.1 for the correction", "known_error": "Twenty donors' levels were 0.15 eV from measured ones on average, but the seven deeper than 0.1 eV were 0.4 off and the worst 1.4; formation energies were 0.5 eV off for Schottky and Frenkel pairs, nearly all in halides, and a like calculation of neutral oxygen vacancies was 0.8 eV off; those tests had no larger supercell."}, "notes": ["The remaining notes are on the crystal's structure and ground state.", "The gap in r²SCAN is typically 20 to 30% too narrow, by our tests."], "caution": "Some of these results are doubtful; see the notes after them.", "values": {"host_band_gap_eV": 5.7, "stable_charges": null, "transition_levels": [{"charges": "+1/0", "above_valence_band_eV": null, "below_conduction_band_eV": null}, {"charges": "0/-1", "above_valence_band_eV": null, "below_conduction_band_eV": null}], "formation_energy_with_fermi_level_at_valence_band_top_eV": {"+1": -4.42, "0": null, "-1": 6.17}, "formation_energy_with_fermi_level_in_mid_gap_eV": -1.57, "growth_for_these_energies": {"favours_the_defect": "most", "chemical_potentials_from_elements_at_0_K_eV": {"F": -5.8, "O": -6.43}, "in_equilibrium_with": ["elemental Sc", "solid ScOF from the Materials Project"]}, "unpaired_electrons": {"+1": 0, "0": 1, "-1": 0}}, "structure": {"cell": {"a": 9.836}, "sites": [["Sc", "8a", 0, 0, 0], ["Sc", "24d", 0.2859, 0, 0.25], ["O", "48e", 0.0955, 0.1415, 0.6312]], "relaxed_in": "r²SCAN", "starting_structure": "a measured one from the Crystallography Open Database"}, "ground_state": {"method": "r²SCAN", "program": "our DFT code", "energy_above_hull_meV_per_atom": 0, "magnetic_order": "none"}, "notes_on_the_results": {"notes": ["Charges from +1 to −1 were calculated, in a supercell of 80 atoms whose images lie 9.8 Å apart. There, at one mean-value k-point, away from Γ, VASP relaxed 13 defect structures with PBEsol, and then, with r²SCAN, the best at each charge that the defect held. A relaxation stops, often at its first step in the second functional, once it is predicted to gain under 4 meV more in the first or 8 meV in the second, and that gain is counted. One that runs out of steps may have up to 50 meV left. The size correction (after Kumagai and Oba) uses a static permittivity of 15.6.", "Aligned by the mean electrostatic potential, HSE06's valence-band top lies 0.68 eV below r²SCAN's, and its conduction-band bottom 0.57 eV above r²SCAN's, whose gap is 4.45 eV with the supercell's settings. Unless it is said below, a deep level stays put while those edges move, so its depth changes by that edge's shift.", "With r²SCAN, VASP also relaxed the states that are stable or nearly so in a larger supercell, of 160 atoms whose images lie 13.9 Å apart, and corrected them likewise. That changed their energies by +0.01 eV at +1, −0.03 eV at 0 with the electron trapped and +0.01 eV at −1. The results include those changes, while the structures, the relaxation that follows a capture and any other state's energy are the first cell's. Counting from the valence-band top, the first cell alone gave (+1/0) at 5.26 eV; (0/−1) unsettled at 5.33 eV. Not all of that is settled.", "The charges' crossing (+1/−1) lies 5.29 eV above the valence-band top.", "At a charge of +1, it has 4 Sc at 2.18 to 2.31 Å, where O had 4 Sc at 2.08 to 2.16 Å. At a charge of −1, it has 4 Sc at 2.14 to 2.30 Å and 1 O at 2.59 Å, where O had 4 Sc at 2.08 to 2.16 Å and 1 O at 2.73 Å. At a charge of 0 the defect has the localised electron. 49% of its orbital is on one Sc, with 28% in all on three more Sc nearby. The first Sc's 5 bonds to O, of 2.01 to 2.11 Å, lengthen by between 0.00 and 0.11 Å, and its bond to F, of 2.25 Å, lengthens by 0.06 Å.", "The following capture's numbers are only for information, and aren't settled, since the energy of one of its two charges isn't. At a charge of 0 the defect can capture a hole from the valence-band top, which frees 5.23 eV. The atoms then move, by 1.6 amu^½ Å in mass-weighted distance, and give 0.92 eV to phonons, so the emission peaks at 4.30 eV. Of that relaxation, 0.29 eV is the correction for the cell's size, mostly for the ions' polarisation beyond it. The motion and its forces are only those within the cell. By the forces that set off that motion, the phonons' mean energy is 63 meV, and so the Huang–Rhys factor is 15. That makes the band 0.57 eV wide at half its height in the cold, and 0.62 eV at 300 K. The two states' parabolas cross 5.0 eV up, which is the classical barrier to capture without light. Any error in HSE06's gap passes into these energies.", "At a charge of −1 the extra electrons spread widely from each of the search's usual starting structures that settled in PBEsol, whose conduction band lies too low. So four distorted starting structures were relaxed again at a k-point where that band lies 0.47 eV higher. The lowest structure that kept those electrons localised was relaxed in r²SCAN at the usual k-point, and kept them there too.", "At a charge of 0 the electron is loosely trapped. In our tests such ones came out up to 1.1 eV deeper than in HSE06, so that charge's energy and levels aren't settled.", "These numbers aren't settled, and are only for information. The charges that came out stable are +1, 0 and −1. With the Fermi level at the valence-band top, the formation energy came out at 0.81 eV at a charge of 0. A localised carrier's energy is from an orbital of the distorted cell without it, and moves with its band edge from r²SCAN to HSE06. Counted from the valence-band top, the runs put the level (+1/0) at 5.23 eV and the level (0/−1) at 5.36 eV.", "F₂ and O₂ are taken as no richer than at 1000 K and 1 bar, and all else is at 0 K. With the Fermi level less than 4.42 eV above the valence-band top its energy is below zero, so it would form until it had pushed the Fermi level back.", "Only the nearest neighbours are listed, so longer bonds may be left out. HSE06 often makes so wide a gap too narrow, by a few tenths of an eV or, in the widest, by over 2 eV, so levels may lie further from one edge or both than is given, and one just inside the true gap may be missed. The edges' error also passes into the formation energies of charged states, and of those with a shallow or localised carrier.", "The remaining notes are on the crystal's structure and ground state.", "Only estimates put some other structures of this formula higher, so one may still be lower. They rest partly on a stored DFT result in ABINIT's r²SCAN, shifted by a fit to the scale of our DFT code's r²SCAN, and partly on a structure that a learned potential relaxed, and DFT didn't."]}, "run_times": {"this_property": ["Our DFT code, r²SCAN single point (40 atoms, 3×3×3 k-mesh): 9 s on 4 vCPUs (AMD EPYC).", "Our DFT code, HSE06 single point with band energies (40 atoms, 3×3×3 k-mesh, bands at 3 k-points): 2.1 min on 16 vCPUs (AMD EPYC).", "Our DFT code, r²SCAN single point with band energies (40 atoms, 4×4×4 k-mesh, bands at 4 k-points): 6 s on 16 vCPUs (AMD EPYC).", "Our DFT code, r²SCAN DFPT Γ-point phonons, permittivity and Born charges with their ground state (40 atoms, 3×3×3 k-mesh, further k-points of its own for the field's response): 77 s on 16 vCPUs (AMD EPYC).", "pydefect, finite-size charge corrections, 22 runs: 2 to 5 s each on 4 vCPUs, summing to 54 s.", "Its runs, timed or not, include those on the perfect crystal, and any on an element, but not those behind its hull of competing phases."]}}